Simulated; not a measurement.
{"formula": "Bi3Se4", "space_group": "R-3m", "property": "pair of antisites", "of": {"defect": "Bi and Se on each other's sites", "charge": 0}, "method": {"name": "r²SCAN+rVV10 supercell, relaxed in a fixed cell", "program": "dft", "known_error": "It wasn't checked against measurement; in seven tests a larger cell changed it by up to 0.34 eV, and may change it by more where the two atoms aren't neighbours or leave their sites."}, "notes": ["Two nearby atoms of unlike elements, from among Bi and Se, were exchanged in a supercell of 49 atoms that repeats every 11.4 Å, and all atoms were relaxed in the fixed cell.", "An element's sites are numbered in the order in which the structure lists them.", "The values leave out spin–orbit coupling."], "values": {"energy_to_exchange_two_nearby_atoms_eV": 0.05}, "structure": {"cell": {"a": 4.325, "c": 37.706}, "sites": [["Bi", "3a", 0, 0, 0], ["Bi", "6c", 0, 0, 0.4281], ["Se", "6c", 0, 0, 0.1313], ["Se", "6c", 0, 0, 0.2905]], "relaxed_in": "r²SCAN+rVV10", "starting_structure": "a calculated one from the Materials Project"}, "ground_state": {"method": "r²SCAN+rVV10", "program": "dft", "energy_above_hull_meV_per_atom": 76, "magnetic_order": "none"}, "notes_on_the_results": {"notes": ["The cheapest pair is Bi1–Se1 (4.95 Å), whose exchange takes 0.05 eV.", "The mean distance to the atoms that were nearest to each site goes from 2.97 to 3.54 Å with Se on Bi1's site (6 Se, which end at 3.11 to 4.01 Å) and from 2.85 to 3.07 Å with Bi on Se1's site (3 Bi). The distances that shorten by 0.4 Å or more, to under 3.6 Å, are 3 Bi–Se from 4.36 to 2.96 Å and 1 Bi–Se from 3.65 to 3.15 Å. Besides, 4 Se move by 0.6 to 1.4 Å.", "A learned potential (PET-OMat) gave DFT its first guesses. It also pushed the atoms around this pair to look for other minima, and the lowest that it reached in that way led DFT to a higher form. Also relaxed: Bi1–Se1 (4.95 Å) from a pushed guess, 0.29 eV higher; Bi1–Se2 (2.97 Å), 0.30 eV higher; Bi2–Se1 (2.85 Å) from its first guess, 0.31 eV higher; Bi2–Se1 (2.85 Å) from a pushed guess, 0.69 eV higher; Bi2–Se2 (3.17 Å) from a pushed guess, 0.85 eV higher; Bi2–Se2 (3.17 Å) from its first guess, 0.90 eV higher. That comparison is only on the relaxation's coarser k-points. The relaxation kept any symmetry that the pair has, which may be all that stops its atoms from going back."]}, "run_times": {"this_property": ["The learned potential PET-OMat, relaxations of a supercell with an antisite pair (49 atoms, 4 defect positions): 41 s on 16 vCPUs (AMD EPYC).", "r²SCAN+rVV10 relaxation in a fixed cell, 8 runs (49 atoms, 18 k-points): from 1.8 min (6 steps) to 6.2 min (18 steps) on 16 vCPUs (AMD EPYC), summing to 28 min.", "r²SCAN+rVV10 single point, 2 runs: 48 s (7 atoms, 840 k-points) and 4.7 min (49 atoms, 120 k-points) on 16 vCPUs (AMD EPYC).", "r²SCAN+rVV10 single point (7 atoms, 126 k-points): 24 s on 4 vCPUs (AMD EPYC).", "Together these used 9.1 vCPU-hours.", "Its runs, timed or not, include those on the perfect crystal."]}}